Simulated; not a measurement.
{"formula": "RbK2Tl2Cl5", "space_group": "Immm", "property": "refractive index and optical absorption", "method": {"name": "r²SCAN with spin–orbit coupling, by independent particles, with the shift that would give HSE06's gap without the coupling, and without excitons, local fields or phonons", "program": "dft", "known_error": "In our tests it missed 15 measured gaps of compounds of Tl, Pb or Bi by 0.4 eV on average, mostly too low, and eight refractive indices were 4% too high."}, "notes": ["Each transition is smeared by 0.1 eV, which limits how well an onset is placed.", "In our tests on five halides of Tl or Pb, HSE06's gap with the coupling was 0.4 to 1.0 eV narrower than the measured one.", "The remaining notes are on the crystal's structure and ground state.", "Without spin–orbit coupling, the gap in r²SCAN+rVV10 of a halide of Tl or Pb is typically about 10% too narrow.", "With spin–orbit coupling a gap in r²SCAN+rVV10 is usually too narrow, so it needn't be nearer the real one than the gap without."], "structure": {"cell": {"a": 4.466, "b": 6.347, "c": 22.547}, "sites": [["Rb", "2a", 0, 0, 0], ["K", "4i", 0, 0, 0.2009], ["Tl", "4i", 0, 0, 0.3978], ["Cl", "2d", 0.5, 0, 0.5], ["Cl", "4j", 0.5, 0, 0.1051], ["Cl", "4j", 0.5, 0, 0.297]], "relaxed_in": "r²SCAN+rVV10", "starting_structure": "a calculated one, made by putting other elements into a structure from the Materials Project or the Crystallography Open Database and relaxing it with the learned potential PET-OMat"}, "values": {"refractive_index_at_long_wavelengths": 1.79, "electronic_permittivity": 3.22, "refractive_index_at_589_nm": 1.85, "refractive_index_at_589_nm_by_polarisation": {"along a": 1.83, "along b": 1.87, "along c": 1.84}, "birefringence_at_long_wavelengths": 0.03, "birefringence_at_589_nm": 0.041, "abbe_number": 20, "onset_of_direct_absorption_at_1_per_μm_eV": 3.89, "onset_above_band_gap_eV": 0.0, "onset_of_direct_absorption_at_10_per_μm_eV": 4.42, "direct_absorption_at_589_nm_per_μm": 0, "efficiency_of_an_ideal_solar_cell_0.5_μm_thick_by_direct_absorption_percent": 0.1}, "ground_state": {"method": "r²SCAN+rVV10", "program": "dft", "energy_above_hull_meV_per_atom": 16, "magnetic_order": "none"}, "notes_on_the_results": {"notes": ["Every transition is moved up by 0.48 eV, which without the coupling would make the least direct gap 4.30 eV, as in HSE06. The coupling narrows r²SCAN's least direct gap by 0.42 eV, to 3.40 eV, which the shift makes 3.89 eV. It narrows r²SCAN's band gap by 0.42 eV, and the same change turns the 4.30 eV in HSE06 into 3.89 eV.", "All polarisations reach 1 per μm together, at 3.89 eV.", "Up to 11 eV, the mean ε₂, smoothed by 0.1 eV, has peaks of 2.6 at 5.0 eV, 3.6 at 5.9 eV and 3.2 at 10.1 eV.", "Without the coupling, by the same functional and shift, absorption would reach 1 per μm at 4.30 eV, which is at its band gap of 4.30 eV; the spread between polarisations would be 0.22 eV; the index at 589 nm would be 1.82; the Abbe number would be 23.0; a film's efficiency would be 0.0%."]}, "run_times": {"this_property": ["r²SCAN single point, 2 runs (10 atoms): 8 s (25 k-points) and 16 s (120 k-points) on 4 vCPUs (Intel Xeon).", "r²SCAN single point with band energies, 2 runs (10 atoms, 25 k-points): 8 s (bands at 23 k-points) and 18 s (bands at 52 k-points) on 4 vCPUs.", "HSE06 single point with band energies (10 atoms, 15 k-points, bands at 7 k-points): 12 s on 16 vCPUs (Intel Xeon).", "r²SCAN+SOC single point with band energies (10 atoms, 25 k-points, with a search for the band edges over many further k-points): 16 s on 16 vCPUs (Intel Xeon).", "r²SCAN+SOC single point with independent-particle optics (10 atoms, 100 k-points, 2,700-point k-mesh for the optics, 200 bands): 8.9 min on 16 vCPUs (Intel Xeon).", "r²SCAN single point with independent-particle optics (10 atoms, 100 k-points, 2,700-point k-mesh for the optics, 100 bands): 45 s on 16 vCPUs (Intel Xeon).", "r²SCAN single point with independent-particle optics (10 atoms, 64 k-points, 100 bands, k·p interpolation between the k-points): 80 s on 4 vCPUs (Intel Xeon).", "Together these used 2.9 vCPU-hours."]}}